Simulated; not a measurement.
{"formula": "C12H11N5O", "space_group": "P2_1", "property": "effective masses", "method": {"name": "r²SCAN+rVV10 without spin–orbit coupling or phonons, as the bare bands' conductivity masses, averaged over each edge's carriers at 300 K", "program": "The DFT code and BoltzTraP2 26.3.1"}, "notes": ["A carrier's mass is the harmonic mean over directions.", "The distance to the next band is the least at one k-point, among the states within 0.1 eV of the edge.", "A density-of-states mass gives the effective density of states at 300 K, and can lie under the conductivity mass where a band isn't parabolic.", "Values are capped at 50 mₑ. A heavier mass is only rough, and the interpolation's noise can make it far too light.", "Coordinates of k are in the reciprocal axes of the conventional cell.", "The remaining notes are on the crystal's structure and ground state.", "In a crystal of molecules, the gap in r²SCAN+rVV10 was typically 35 to 45% narrower than by G₀W₀ in our tests."], "structure": {"cell": {"a": 8.333, "b": 6.602, "c": 10.026, "beta": 91.38}, "sites": [["C", "2a", 0.0141, 0, 0.3076], ["C", "2a", 0.0614, 0.8046, 0.3444], ["C", "2a", 0.1054, 0.1653, 0.3512], ["C", "2a", 0.132, 0.5297, 0.7786], ["C", "2a", 0.1733, 0.0317, 0.0102], ["C", "2a", 0.1987, 0.7745, 0.4228], ["C", "2a", 0.243, 0.1354, 0.4298], ["C", "2a", 0.2899, 0.94, 0.4654], ["C", "2a", 0.317, 0.0163, 0.0874], ["C", "2a", 0.3731, 0.8256, 0.1249], ["C", "2a", 0.4748, 0.3149, 0.7993], ["C", "2a", 0.4767, 0.6845, 0.8098], ["H", "2a", -0.0087, 0.6761, 0.3089], ["H", "2a", 0.0694, 0.3171, 0.3215], ["H", "2a", 0.1423, 0.414, 0.8564], ["H", "2a", 0.1349, 0.6803, 0.8237], ["H", "2a", 0.182, 0.6446, 0.0694], ["H", "2a", 0.2352, 0.6226, 0.4508], ["H", "2a", 0.3139, 0.2644, 0.4632], ["H", "2a", 0.3096, 0.1704, 0.7079], ["H", "2a", 0.3503, 0.5175, 0.1271], ["H", "2a", 0.3975, 0.9172, 0.5267], ["H", "2a", 0.4135, 0.821, 0.7787], ["O", "2a", 0.2724, 0.5098, 0.6935], ["N", "2a", 0.0557, 0.0405, 0.9461], ["N", "2a", 0.2996, 0.6503, 0.0972], ["N", "2a", 0.3911, 0.1963, 0.1211], ["N", "2a", 0.4105, 0.5044, 0.7725], ["N", "2a", 0.4133, 0.1457, 0.7613]], "relaxed_in": "r²SCAN+rVV10", "starting_structure": "a measured one from the Crystallography Open Database"}, "values": {"electron_mass_mₑ": 19, "electron_masses_by_direction_mₑ": {"along b": 9.0, "at 8° from the normal to the bc plane": 29, "at 8° from c": "over 50"}, "electron_density_of_states_mass_mₑ": 17, "effective_density_of_conduction_states_at_300_K_per_cm3": 1.7e+21, "conduction_bottom_at": "near k = (0.04, 0.29, −0.39)", "distance_to_the_next_conduction_band_eV": 0.0, "hole_mass_mₑ": 6.2, "hole_masses_by_direction_mₑ": {"along b": 2.3, "at 2° from the normal to the bc plane": 24, "at 2° from c": "over 50"}, "hole_density_of_states_mass_mₑ": 11, "effective_density_of_valence_states_at_300_K_per_cm3": 9.3e+20, "valence_top_at": "near k = (0.5, 0.38, −0.5)", "distance_to_the_next_valence_band_eV": 0.0}, "ground_state": {"method": "r²SCAN+rVV10", "program": "dft", "energy_above_hull_meV_per_atom": 294, "magnetic_order": "none"}, "notes_on_the_results": {"notes": ["Electrons, whose edge lies at a point near k = (0.04, 0.29, −0.39): 9.01 mₑ along b, 29.3 at 8° from the normal to the bc plane and 110 at 8° from c, with a harmonic mean of 19.4. Their density-of-states mass, with all bands and valleys, is 16.9 mₑ. At the edge's own wavevector, the next band lies 0.11 eV higher. Among the states within 0.1 eV of the edge, that vertical distance falls to zero.", "Holes, whose edge lies at a point near k = (0.5, 0.38, −0.5): 2.28 mₑ along b, 23.7 at 2° from the normal to the bc plane and 190 at 2° from c, with a harmonic mean of 6.19. Their density-of-states mass, with all bands and valleys, is 11.1 mₑ. At the edge's own wavevector, the next band lies 0.11 eV lower. Among the states within 0.1 eV of the edge, that vertical distance falls to zero.", "The remaining notes are on the crystal's structure and ground state.", "Its volume ends 6% smaller than in the measured structure from which it began. The calculation leaves out thermal and zero-point expansion."], "on_the_method": {"known_error": "We have no test on crystals of molecules or on bands as narrow as its electrons' and holes', whose masses depend strongly on the functional, and whose real carriers often hop as small polarons."}}, "run_times": {"this_property": ["r²SCAN+rVV10 single point with band energies, 7 runs (58 atoms, 24 k-points): from 18 s (bands at 2 k-points) to 2.4 min (bands at 320 k-points) on 16 vCPUs (Intel Xeon), summing to 8.9 min.", "BoltzTraP2, band interpolation and Boltzmann transport (58 atoms, 4 bands, 726 irreducible k-points): 10 s on 4 vCPUs (AMD EPYC).", "Together these used 2.4 vCPU-hours."]}}